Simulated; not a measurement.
{"formula": "TlScTe2", "space_group": "R-3m", "property": "phonon spectrum", "method": {"name": "harmonic phonons by finite displacements in r²SCAN+rVV10", "program": "The DFT code for the forces and phonopy 4.13 for the interpolation, with our own scripts for the force constants and sums", "known_error": "In our tests of r²SCAN on insulators without moments, the highest optical frequency at Γ, without any longitudinal shift, was typically 1.3% from the measured one (91 crystals) and the entropy at 298 K 1.2% (62), with nine in ten within about 6 and 4%, but one soft polar mode was 30% too low."}, "notes": ["The force constants are from frozen waves at 4 distinct wavevectors, on a superlattice that is at least 8 Å across.", "The band gap in r²SCAN+rVV10 is too small for Born charges, so the LO–TO splitting is left out near Γ, and the top of each band of modes may be too low. So may the highest frequency, and any gap between the bands may be too wide or not be real.", "On a superlattice under 10 Å across the displacements may be off by 5% or more, since it has few of the long waves on which they rest.", "The sums over the modes are given whether or not the crystal survives to each temperature, and leave out anharmonicity and thermal expansion.", "An instability between the calculated wavevectors could be missed, as could a weak one to a uniform strain.", "The Debye temperature is that of a Debye spectrum with the same mean frequency, and can lie far from the usual one, which rests on the sound waves.", "The dispersion's lines are in the reciprocal axes of the conventional cell, and run from Γ up to the wave that doubles the primitive cell. A point with * is interpolated, which is least sure for the lowest branches, and can make a real mode imaginary. On a superlattice under 10 Å across, a low mode with * can be off by half or more, as one was in our test of HfVGe. Without the LO–TO splitting, its longitudinal modes may be too low at ζ = 0, and any interpolated point is less sure.", "Wavevectors q are in the reciprocal axes of the conventional cell.", "The vibrations are calculated without spin–orbit coupling, which can shift them with such heavy atoms.", "The remaining notes are on the crystal's structure and ground state.", "With spin–orbit coupling a gap in r²SCAN+rVV10 is usually too narrow, so it needn't be nearer the real one than the gap without."], "caution": "Some of these results are doubtful; see the notes after them.", "structure": {"cell": {"a": 4.226, "c": 24.138}, "sites": [["Tl", "3a", 0, 0, 0], ["Sc", "3b", 0, 0, 0.5], ["Te", "6c", 0, 0, 0.2349]], "relaxed_in": "r²SCAN+rVV10", "starting_structure": "a calculated one from the Materials Project"}, "values": {"has_imaginary_modes": false, "highest_frequency_cm-1": 251, "optical_frequencies_at_gamma_cm-1": [46, 46, 64, 96, 96, 124, 166, 166, 237], "frequencies_at_zone_boundary_cm-1": {"q = (0, 1/2, 1)": [32, 33, 40, 72, 76, 95, 98, 102, 123, 158, 162, 218], "q = (0, 0, 3/2)": [33, 33, 40, 40, 58, 63, 93, 93, 127, 167, 167, 251], "q = (1/2, 0, 1/2)": [37, 40, 48, 72, 77, 90, 92, 96, 123, 159, 163, 231]}, "dispersion_cm-1": {"(ζ, 0, 0)": {"ζ = 0": [0, 0, 0, 46, 46, 64, 96, 96, 124, 166, 166, 237], "ζ = 3/8*": [36, 41, 44, 68, 70, 90, 90, 103, 117, 161, 172, 222], "ζ = 3/4*": [30, 33, 47, 60, 65, 86, 91, 103, 116, 162, 189, 219], "ζ = 9/8*": [30, 33, 47, 48, 56, 68, 92, 97, 122, 166, 173, 238], "ζ = 3/2": [32, 33, 40, 72, 76, 95, 98, 102, 123, 158, 162, 218]}, "(ζ, ζ, 0)": {"ζ = 0": [0, 0, 0, 46, 46, 64, 96, 96, 124, 166, 166, 237], "ζ = 1/6*": [33, 39, 41, 62, 70, 84, 91, 102, 111, 162, 196, 205], "ζ = 1/4*": [38, 39, 42, 70, 88, 90, 94, 97, 113, 161, 190, 205], "ζ = 1/3*": [37, 42, 43, 76, 89, 90, 101, 102, 109, 165, 190, 194], "ζ = 1/2": [32, 33, 40, 72, 76, 95, 98, 102, 123, 158, 162, 218]}, "(0, 0, ζ)": {"ζ = 0": [0, 0, 0, 46, 46, 64, 96, 96, 124, 166, 166, 237], "ζ = 3/8*": [11, 11, 19, 46, 46, 66, 95, 95, 124, 166, 166, 239], "ζ = 3/4*": [21, 21, 36, 44, 44, 68, 94, 94, 125, 166, 166, 244], "ζ = 9/8*": [29, 29, 42, 42, 50, 67, 93, 93, 126, 167, 167, 249], "ζ = 3/2": [33, 33, 40, 40, 58, 63, 93, 93, 127, 167, 167, 251]}}, "density_of_states": {"bin_width_cm-1": 20, "percent_of_modes": [0, 15, 12, 13, 20, 13, 1, 1, 11, 5, 6, 2, 0]}, "mean_frequency_cm-1": 101, "mean_frequency_by_element_cm-1": {"Tl": 43, "Sc": 171, "Te": 94}, "debye_temperature_of_the_mean_frequency_K": 193, "widest_gap_cm-1": 31, "branch_groups": [{"branches": 9, "range_cm-1": [0, 127], "kinetic_energy_percent": {"Te": 62, "Tl": 33}}, {"branches": 3, "range_cm-1": [158, 251], "kinetic_energy_percent": {"Sc": 86, "Te": 13}}], "zero_point_energy_meV_per_atom": 18.7, "vibrational_free_energy_meV_per_atom": {"50 K": 17, "100 K": 8, "200 K": -24, "298 K": -67, "600 K": -245, "1000 K": -542}, "vibrational_entropy_J_per_K_mol_atoms": {"50 K": 10.2, "100 K": 22.3, "200 K": 37.8, "298 K": 47.4, "600 K": 64.6, "1000 K": 77.3}, "isochoric_heat_capacity_J_per_K_mol_atoms": {"50 K": 14.0, "100 K": 20.5, "200 K": 23.6, "298 K": 24.3, "600 K": 24.8, "1000 K": 24.9}, "isochoric_specific_heat_at_298_K_J_per_g_K": 0.193, "mean_on_site_force_constant_N_per_m": {"Tl": 25, "Sc": 83, "Te": 74}, "rms_displacement_along_one_axis_at_298_K_Å": {"Tl": 0.151, "Sc": 0.104, "Te": 0.101}, "rms_displacement_along_one_axis_at_0_K_Å": {"Tl": 0.045, "Sc": 0.051, "Te": 0.04}, "rms_displacement_by_axis_at_298_K_Å": {"Tl": {"c": 0.143, "perpendicular to c": 0.154}, "Sc": {"c": 0.114, "perpendicular to c": 0.099}, "Te": {"c": 0.107, "perpendicular to c": 0.098}}}, "ground_state": {"method": "r²SCAN+rVV10", "program": "dft", "energy_above_hull_meV_per_atom": 0, "magnetic_order": "none"}, "notes_on_the_results": {"notes": ["With so small a gap the electrons are smeared by 0.15 eV, as a metal's are, which can put some of them across it.", "The zone's boundary is listed only where a wave doubles the cell. The softest mode there has 87% of its kinetic energy on Tl and 11% on Te, and moves the atoms mostly perpendicular to c. Tl moves furthest.", "The remaining notes are on the crystal's structure and ground state.", "In r²SCAN+rVV10, a gap as narrow as this crystal's is often half the real one, or less."]}, "run_times": {"this_property": ["r²SCAN+rVV10 single point (4 atoms, 1,568 k-points): 18 s on 4 vCPUs (AMD EPYC).", "r²SCAN+rVV10 single point, 18 runs: from 25 s (4 atoms, 1,568 k-points) to 58 s (8 atoms, 784 k-points) on 16 vCPUs (AMD EPYC), summing to 13 min.", "phonopy, phonon spectrum and thermal properties from given force constants (4 atoms): 2 s on 4 vCPUs (AMD EPYC).", "phonopy, phonon density of states from given force constants (4 atoms): 1 s on 4 vCPUs (AMD EPYC).", "phonopy, phonon dispersion from given force constants (4 atoms): 2 s on 4 vCPUs (AMD EPYC).", "Together these used 3.4 vCPU-hours."]}}